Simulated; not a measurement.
{"formula": "LiCa2ScTe4", "space_group": "P2/m", "property": "effective masses", "method": {"name": "r²SCAN+rVV10 without spin–orbit coupling or phonons, as the bare bands' conductivity masses, averaged over each edge's carriers at 300 K", "program": "The DFT code and BoltzTraP2 26.3.1", "known_error": "In our tests against HSE06 with spin–orbit coupling, r²SCAN's mean masses were 8% off for the electrons of 12 semiconductors and 13% off for the holes of nine, which were mostly too light."}, "notes": ["A carrier's mass is the harmonic mean over directions.", "The distance to the next band is the least at one k-point, among the states within 0.1 eV of the edge.", "Spin–orbit coupling on its heavy atoms can change the masses markedly.", "The remaining notes are on the crystal's structure and ground state.", "Without spin–orbit coupling, a narrow gap in r²SCAN+rVV10 of a compound of Sb, Te, Hg or Tl can be too wide as well as too narrow.", "With spin–orbit coupling a gap in r²SCAN+rVV10 is usually too narrow, so it needn't be nearer the real one than the gap without."], "structure": {"cell": {"a": 7.463, "b": 4.329, "c": 7.487, "beta": 108.74}, "sites": [["Li", "1a", 0, 0, 0], ["Ca", "1e", 0.5, 0.5, 0], ["Ca", "1g", 0.5, 0, 0.5], ["Sc", "1f", 0, 0.5, 0.5], ["Te", "2m", 0.2285, 0, 0.7408], ["Te", "2n", 0.2319, 0.5, 0.2506]], "relaxed_in": "r²SCAN+rVV10", "starting_structure": "a calculated one from the Alexandria database"}, "values": {"electron_mass_mₑ": 0.49, "electron_masses_by_direction_mₑ": {"along b": 0.29, "along [101]": 0.39, "along [10−1]": 7.7}, "electron_density_of_states_mass_mₑ": 0.84, "effective_density_of_conduction_states_at_300_K_per_cm3": 1.9e+19, "conduction_bottom_at": "Γ", "distance_to_the_next_conduction_band_eV": 0.97, "hole_mass_mₑ": 0.53, "hole_masses_by_direction_mₑ": {"along b": 0.4, "at 2° from a": 0.49, "at 2° from the normal to the ab plane": 0.92}, "hole_density_of_states_mass_mₑ": 0.69, "effective_density_of_valence_states_at_300_K_per_cm3": 1.4e+19, "valence_top_at": "Γ", "distance_to_the_next_valence_band_eV": 0.0}, "ground_state": {"method": "r²SCAN+rVV10", "program": "dft", "energy_above_hull_meV_per_atom": 59, "magnetic_order": "none"}, "run_times": {"this_property": ["r²SCAN+rVV10 single point with band energies, 6 runs (8 atoms, 120 k-points): from 13 s (bands at 54 k-points) to 18 s (bands at 254 k-points) on 16 vCPUs (Intel Xeon), summing to 92 s.", "BoltzTraP2, band interpolation and Boltzmann transport (8 atoms, 5 bands, 599 irreducible k-points): 30 s on 4 vCPUs (AMD EPYC).", "Together these used 27 vCPU-minutes."]}}